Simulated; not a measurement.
{"formula": "C23H27BrO4", "space_group": "P1", "property": "band gap", "method": {"name": "HSE06, without phonons or spin–orbit coupling, but for the values that name the coupling", "program": "dft", "known_error": ""}, "notes": ["Coordinates of k are in the reciprocal axes of the conventional cell."], "values": {"band_gap_eV": 3.75, "gap_type": "direct", "valence_top_at": "zone-boundary point k = (0.5, 0, 0.5)", "conduction_bottom_at": "zone-boundary point k = (0.5, 0, 0.5)", "least_direct_gap_eV": 3.75, "band_gap_with_spin_orbit_eV": 3.75}, "structure": {"cell": {"a": 6.481, "b": 9.087, "c": 10.257, "alpha": 65.06, "beta": 73.6, "gamma": 69.78}, "sites": [["C", "1a", 0, 0, 0], ["C", "1a", -0.0103, 0.184, 0.9535], ["C", "1a", 0.0156, 0.8072, 0.8102], ["C", "1a", 0.0717, 0.6194, 0.136], ["C", "1a", 0.1068, 0.7141, 0.2164], ["C", "1a", 0.088, 0.9686, 0.2494], ["C", "1a", 0.129, 0.8947, 0.1333], ["C", "1a", 0.1806, 0.2192, 0.9397], ["C", "1a", 0.21, 0.9294, 0.9019], ["C", "1a", 0.2225, 0.7736, 0.8725], ["C", "1a", 0.2482, 0.61, 1.0042], ["C", "1a", 0.2629, 0.348, 0.528], ["C", "1a", 0.299, 0.4525, 0.5817], ["C", "1a", 0.3433, 0.9092, 0.0155], ["C", "1a", 0.3892, 0.0795, 0.9728], ["C", "1a", 0.419, 0.7562, 0.7505], ["C", "1a", 0.4204, 0.3028, 0.4182], ["C", "1a", 0.4935, 0.5072, 0.528], ["C", "1a", 0.5454, 0.6134, 0.5852], ["C", "1a", 0.6106, 0.3618, 0.3585], ["C", "1a", 0.6467, 0.4629, 0.4156], ["C", "1a", 0.7748, 0.3138, 0.9249], ["C", "1a", 0.8218, -0.0168, 0.6133], ["H", "1a", 0.0746, 0.4909, 0.2121], ["H", "1a", 0.1084, 0.0955, 0.2055], ["H", "1a", 0.1142, 0.3026, 0.5709], ["H", "1a", 0.2015, 0.8878, 0.3287], ["H", "1a", 0.2456, 0.5105, 0.9722], ["H", "1a", 0.2583, 0.6424, 0.2656], ["H", "1a", 0.1754, 0.491, 0.6652], ["H", "1a", 0.1871, 0.348, 0.9065], ["H", "1a", 0.2423, 1.0268, 0.796], ["H", "1a", 0.4135, 0.577, 0.0325], ["H", "1a", 0.415, 0.8754, 0.6593], ["H", "1a", 0.4532, 0.0816, 0.0602], ["H", "1a", 0.4938, 0.8055, 0.0369], ["H", "1a", 0.522, 0.0985, 0.8778], ["H", "1a", 0.5779, 0.7097, 0.7896], ["H", "1a", 0.6458, 0.291, 1.0214], ["H", "1a", 0.7293, 0.3272, 0.2712], ["H", "1a", 0.6584, 0.0252, 0.6729], ["H", "1a", 0.7946, 0.5088, 0.374], ["H", "1a", 0.7937, 0.4397, 0.8934], ["H", "1a", 0.7109, 0.3098, 0.8384], ["H", "1a", 0.8292, 0.8715, 0.5952], ["H", "1a", 0.8545, 0.0833, 0.5109], ["H", "1a", 0.8404, -0.0209, 0.0068], ["H", "1a", 0.9064, 0.6735, 0.1039], ["H", "1a", 0.9185, 0.9717, 0.3091], ["H", "1a", 0.9699, 0.7159, 0.3076], ["O", "1a", 0.3938, 0.6389, 0.6985], ["O", "1a", 0.7064, 0.6709, 0.5363], ["O", "1a", 0.8903, 0.7176, 0.8548], ["O", "1a", 0.9938, 0.9492, 0.6928], ["Br", "1a", 0.3747, 0.1547, 0.3491]], "relaxed_in": "r²SCAN+rVV10", "starting_structure": "a measured one from the Crystallography Open Database"}, "ground_state": {"method": "r²SCAN+rVV10", "program": "dft", "energy_above_hull_meV_per_atom": 181, "band_gap_eV": 2.88, "magnetic_order": "none"}, "notes_on_the_results": {"notes": ["The conduction bands are as low at the zone-boundary point k = (0.5, 0.5, 0), to within 0.01 eV.", "Spin–orbit coupling doesn't change the gap in r²SCAN on this structure, and so is taken not to change HSE06's.", "The remaining notes are on the crystal's structure and ground state.", "Its volume ends 7% smaller than in the measured structure from which it began. The calculation leaves out thermal and zero-point expansion."]}, "run_times": {"this_property": ["HSE06 single point with band energies (55 atoms, 24 k-points, bands at 4 k-points): 33 s on 32 vCPUs (Intel Xeon).", "r²SCAN single point, 2 runs (55 atoms): 7 s (24 k-points) and 26 s (80 k-points) on 16 vCPUs (AMD EPYC).", "r²SCAN single point with band energies, 2 runs (55 atoms, 24 k-points): 20 s (bands at 45 k-points) and 33 s (bands at 111 k-points) on 16 vCPUs (AMD EPYC).", "r²SCAN+SOC single point with band energies (55 atoms, 24 k-points, with a search for the band edges over many further k-points): 82 s on 16 vCPUs (AMD EPYC).", "Together these used 62 vCPU-minutes.", "Of these, the runs added for a study of the band edges with spin–orbit coupling (methods run: r²SCAN, r²SCAN+SOC) used 45 vCPU-minutes.", "A calculation may also rest on runs that weren't added for it."]}}